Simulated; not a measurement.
{"film": "Ir", "face": "Ir(100)", "precursor": "Ir(MeCp)(chd)", "co_reactants": ["HCOOH"], "abbreviations": {"MeCpH": "1-methylcyclopentadiene, C6H8", "MeCp": "methylcyclopentadienyl, C6H7", "chd": "1,3-cyclohexadiene, C6H8", "C6H6": "benzene, C6H6"}, "about": "A calculated cycle of thermal atomic layer deposition (ALD), in growth on one face of the film itself, so it says nothing of nucleation on another material. Its values are calculated, and use a measurement only where they say so. The precursor and the process may never have been tried, and volatility wasn't calculated. * marks an adsorbed species, (g) a gas and (s) a solid. Formulas show which atoms are joined, and no multiple bonds.", "caveat": "In rev-vdW-DF2's tests of this slab with Cl, CO and an adatom, a finer k-mesh than the energies' moved an energy of adsorption by up to 0.009 eV (0.5%), a wider cell (where the site was the same) by 0.02 eV (0.9%), and more held layers by 0.06 eV (3.3%), where the percentages are of those energies' mean size. This face is as it was cut. A real clean Ir(100) takes on a denser, nearly hexagonal top layer, which many adsorbates undo, and which wasn't calculated.", "series": ["Thermal ALD on Ir(100) with HCOOH, in which the metal's precursor changes", "Thermal ALD on Ir(100) from Ir(MeCp)(chd), in which the co-reactant changes", "Thermal ALD from Ir(MeCp)(chd) and HCOOH, in which the film or its face changes"], "conditions": "Ir(MeCp)(chd) at 10 Pa for 2 s, then HCOOH at 100 Pa for 10 s, each followed by 5 s in vacuum.", "method": {"slab": "The slab was cut from the crystal at rev-vdW-DF2's lattice (a = 3.859 Å), and is 7.7 Å thick, with its lowest 60% of atoms held. In rev-vdW-DF2 its surface energy is 22% above that of the lowest face that was tried, (111).", "dft": "Plane-wave PAW DFT in our DFT code. Each adsorbed fragment and each step was calculated alone on a slab about 11 to 14 Å wide. Learned potentials proposed poses and paths, and rev-vdW-DF2 gave the structures and the adsorbates' harmonic vibrations. r²SCAN+rVV10, optB88-vdW and RPBE are single points on those. optB88-vdW is close kin to rev-vdW-DF2, so their agreement shows little. RPBE has no dispersion, and can leave a molecule unbound on those structures, which acts as a false barrier to its landing, so its kinetics means little for bulky precursors.", "network": "The steps were listed by rule: the loss of each ligand, the scissions of small fragments, chosen transfers of H and of ligands, and the ways to volatile products. A step outside that list may be faster. A metal complex or silane that any of our cycles doses is taken only in the pose in which it lands, even where a step makes it on the face. Some have a form that is lower by 0.2 to about 2 eV, so such a step can be far too slow. A larger ligand breaks down only by the one or two routes that a rough search with the learned potential PET-MAD found easiest, and takes H in one order. That choice matters: for one Ru precursor, adding other cycles' carbon fragments cut the growth 7 to 600 times, and the precursor's own deposition thousands of times.", "rates": "Harmonic transition-state theory, on the adsorbates' own modes less a saddle's lowest, with those under 50 cm⁻¹ raised to that, and ideal gases with their full entropy. There's no tunnelling, and equivalent paths count once. Diffusion and a molecule's landing in its adsorbed state are assumed to have no barrier. An atom joins or leaves a solid, with no barrier, as a bare adatom. On a flat face a lone one usually lies well above the solid, so the last ligand may leave more easily at a real step or island. A metal atom can also do so with one of the face's O, as at a kink, and in a further run with one halogen. Either can give etching, which may or may not be real. Where DFT's layers of a compound film's own elements, or of Al or Zn, gather into islands, atoms also pass straight between those and the solids, which can speed etching as well as growth, though a step's values are a lone adatom's. Other atoms first have to leave theirs.", "simulation": "Our own mean-field rate equations, with 15 sites a nm² and nothing fitted to measurements, ran from the clean face for up to 100 cycles. Residues can go on building up for thousands, so even a growth that isn't marked as still changing may later fall, or stop. By-products never return, one with a metal, Si or B but no C or H leaves no faster than its vapour pressure in that functional allows (where it isn't also a reactant, and the calculated solids and 100 Pa of O2 can make it up; RPBE's is often many powers of ten above the others', and can give false etching), and the face keeps its structure. In a cycle, residues stay on top and block the face, and a solid that their chemical potentials favour is only noted. The precursor was also run by itself, on the steps that all its cycles on this face share, and once more with its metal's carbides, nitrides, oxides and phosphides free to grow and one atomic layer of the film within reach. Any carbon of its own can also become graphite, with no barrier, in a third such run, and in no other. In those three its own O, and its N except on a nitride, are crowded as its other fragments are. No other solid has a surface of its own, so the model can miss the growth of an oxide that ends a real window. The cycles ended sooner only where they repeated exactly, or were very slow to integrate. Any others are marked as still changing if their deposit varied by over 5% plus 0.005 atoms a nm² in the last 30, unless they swing. A swing's mean can depend on the time steps. Bare foreign adatoms that are under 1e-20 a site name no solid, unless the face also holds islands of them, or bare carbon chains.", "crowding": "A fragment's binding weakens as in DFT's layers of it, or of one with the same two or more atoms other than H, and steeply beyond the densest, which a small cell can make too sharp for a large ligand. Any other, and NH3, is raised by the layer's spreading pressure times its van der Waals footprint, and if it's volatile by at most its binding. Any attraction in DFT's layers is left out, unless single atoms gather into islands. A gas with a calculated vapour pressure counts as volatile above 1e-4 Pa, a sharp switch that can itself start or stop the growth. Only this cycle's own layers lend their curves, so another cycle on this face may crowd the same fragment differently. A molecule that may lie on top of the layer takes almost no room, so one that evaporates slowly can pile up past a layer. A metal complex's saddle is raised as its reactants are, and any other by the mean of its two sides. There are no hydrogen bonds between unlike species, so NH3 and H2O are hindered too much. In 5678 of our rev-vdW-DF2 calculations of a fragment or a saddle in a layer of another, made after this rule was chosen, the mean rise was 0.52 eV, and 0.80 eV by this rule, whose mean error was 0.50 eV (77% of the rises' mean size). 40% of those layers were of O, CO, Cl or F, and 75% on pure metals. A full layer can jam, since a step's products need their whole size in it, which can give a false lack of growth. Growth can be very sensitive to those sizes: making one residue 7% smaller cut one cycle's a hundredfold, and giving fragments that differ only in H their own sizes, in place of one, moved some onsets by over 200 K, in several functionals alike. The model also assumes that H crowds only H, that bare metal atoms crowd only each other, that a co-reactant's own O, N, halogen, Si, B, Al or Zn species crowd only each other (but for O beside a halide or oxide precursor), and that all the rest crowd each other. In DFT's layers those groups do crowd each other. The assumption stands in for a real layer's defects and for reactions on top of it, so the groups' amounts can add up to more than a real face holds. One further run has a single group. Where a layer was calculated in two cells, and its lone fragment binds more strongly in the wider one than in the narrower, that gain is left out, as is any smaller repulsion."}, "checks_against_measurements": ["This model missed our pass mark against published processes (70% of each outcome right, and temperatures within 50 K, better than guessing their median and 75% in order). So did an earlier version, whose cases guided its changes. It ran at its own doses, on flat faces, and is fitted to no case, but wasn't built blind to any. Growth counted, self-limited or not, at any temperature that the paper tried, unless one foreign solid stayed favoured. The figures are rev-vdW-DF2's. Its new cases are too few for a pass. Of 6 processes that grew the metal, it grew it in 3, but all of those are just old cases with one more dose. In 6 that grew an oxide or a nitride, it grew no metal, but nothing else either. For 7 precursors, its temperatures of decomposition were a mean 219 K from the published ones (42% of the absolute temperature; +162 K with its sign), or 120 K (23%; +40 K) if their carbon can become graphite, against 85 K for guessing their median. Many of the published ones are only upper bounds, and one is disputed. On the old cases, which are no test of the changes, it grew the metal in 19 of the 24 that did (RPBE in 4, and rev-vdW-DF2 in 2 if every adsorbate crowds every other), and wrongly in 3 of the 11 that didn't. It was off by 78 K (16%; +58 K) in 18 lowest reported temperatures of growth, against 47 K for guessing, and by 267 K (50%; +255 K) in 8 of decomposition, or 126 K (24%; +37 K) with graphite, against 86 K. Temperatures outside 50 to 650 °C count as those ends, and without graphite 9 of the 15 precursors didn't decompose below 650 °C. Most of the processes that grew the metal burn the ligands of Ru, Rh or Ir, and none confirms the model's growth from a chloride, or of a silicide or an aluminide.", "The model also missed our pass mark on published processes for Co, Cu, Ni, Pt, W and four nitrides, with no silicide or aluminide among them. They were listed beforehand, but the model was then changed after runs on closely related cycles, and a few weren't calculated. In rev-vdW-DF2 it grew the metal in 13 of 15 that did (7 if every adsorbate crowds every other, and 4 in RPBE), though two of those were only a Cu precursor's own decomposition. The count stayed at 13 until more of nitrogen's steps were added, which made it 14, but that came after these results had been seen, so the gain is no test. It grew the metal in just 2 of 12 more that had been set aside as poorer tests. It grew a conducting nitride in 2 of 10 that did, and only from 450 °C. Of 28 that gave an oxide, another nitride or nothing, it wrongly grew the conductor in 11 (4 with that crowding), and nothing in 14. With O₂ or O₃ as the only co-reactant, all 12 processes of Co, Cu, Ni and W really gave oxides, but it gave the metal in 7. It was off by a mean 122 K (23% of the absolute temperature; +89 K with its sign) in 11 lowest reported temperatures of growth, most of all on the nitrides, against 79 K for guessing their median. In 11 temperatures of decomposition, many only bounds and none on Cu or Ni, it was off by 264 K (51%; +264 K), or 135 K (26%; +84 K) with graphite, against 66 K. Those figures count as 650 °C the 2 that didn't grow below that, and the 7 that didn't decompose (1 with graphite).", "Against the tabulated enthalpies of 26 whole reactions of 12 precursors (halides, carbonyls and RuO₄), for each molecule of precursor, the mean absolute error was 1.57 eV (47% of the mean size) in rev-vdW-DF2, 1.59 (47%) in r²SCAN+rVV10, 1.94 (57%) in optB88-vdW and 1.76 (52%) in RPBE. Every one was too far uphill in every method, so the methods' spread doesn't show this error. VASP repeated three of them in all but RPBE, and was a further 0.05 to 0.36 eV uphill (2% to 13% of the error). In rev-vdW-DF2, 93 differences between them of over 0.3 eV (5.1 on average) were 15% off, and 95% had the right sign. So rev-vdW-DF2 missed our pass mark (0.5 eV and 15%). For 3 that burn two precursors' ligands, the mean absolute error was 5.53 eV (8.9% of the mean size) in rev-vdW-DF2, 4.46 (7.1%) in r²SCAN+rVV10, 5.67 (9.1%) in optB88-vdW and 4.88 (7.8%) in RPBE. So rev-vdW-DF2 missed our pass mark (the same).", "Against 15 barriers of small molecules on Ru, Rh, Ir and NiAl, derived from measurements (three are those of functionals that match molecular beams, one of them RPBE), the mean absolute error was 0.41 eV (46% of the mean size) in rev-vdW-DF2, 0.50 (55%) in r²SCAN+rVV10, 0.35 (39%) in optB88-vdW and 0.16 (18%) in RPBE. On average rev-vdW-DF2 put the 7 from the gas 0.56 eV (77%) too low, the 5 splittings on the surface 0.29 eV (31%) too low and the 3 recombinations 0.28 eV (22%) too high. In rev-vdW-DF2, 29 differences between them of over 0.2 eV (0.87 on average) were 58% off, and 86% had the right sign. So rev-vdW-DF2 missed our pass mark (0.2 eV and 25%, with differences under 50% off and 85% right in sign). RPBE met it. Trends between faces are barely tested. No measured case had a halogen, a precursor or a large ligand, or was on Mo or a silicide.", "Against 9 binding energies of H, O and small molecules on Ru, Rh and Ir, derived from measurements, the mean absolute error was 0.33 eV (29% of the mean size) in rev-vdW-DF2, 0.49 (43%) in r²SCAN+rVV10, 0.33 (29%) in optB88-vdW and 0.29 (25%) in RPBE. In rev-vdW-DF2, all of them were too strong. RPBE's error is mostly that of NH₃ and two alkanes, which it binds too weakly or not at all. In rev-vdW-DF2, 7 differences between them of over 0.2 eV (0.61 on average) were 25% off, and 100% had the right sign. So rev-vdW-DF2 missed our pass mark (0.2 eV and 25%, with differences under 50% off and 85% right in sign). Trends between faces are barely tested. No measured case had a halogen, a precursor or a large ligand, or was on Mo or a compound."], "this_network": {"fragments": 89, "steps": {"with a saddle": 121, "with an estimated top": 2, "dropped, since a fragment of theirs falls apart by itself": 1, "left out for want of a value": 2}, "layers": 13, "left_out": ["Ir(MeCp)(chd)* → Ir(MeCp)* + chd*", "C2H5* → CH3* + CH2*"]}, "how_steps_are_given": "Each functional's list is the reaction energy and the barrier (electronic, in eV), and log10 of the rate constant per second at 200, 300 and 400 °C. All are for the bare face, and count from reactants that lie apart, so crowding changes them. A rate is the constant times each reactant's coverage, and a landing's is for one site at its dose's pressure. The bonds and the prefactor are rev-vdW-DF2's, and the prefactor goes with the electronic barrier at 300 °C. The lists of fastest steps rank only scissions, chosen transfers and desorption, and not additions or most other reverse steps, which may be faster.", "cycle": {"simulation": "rev-vdW-DF2's at 400 °C", "outcome": "self-limited growth, with solid C favoured", "its last cycle's balance for each Ir atom, to two figures, without traces but with side reactions, which an endless supply of gas can make huge": "Ir(MeCp)(chd)(g) + 52000 HCOOH(g) → Ir(s) + 0.98 C6H6(g) + 47000 CO2(g) + 4900 CO(g) + 47000 H2(g) + 4900 H2O(g)", "route": "One closed route along that cycle's net flows, for one unit of Ir. Others run beside it, so its net reaction needn't be the balance.", "net": {"reaction": "Ir(MeCp)(chd)(g) + 12 HCOOH(g) → Ir(s) + 24 CO(g) + 39/2 H2(g)", "electronic energy, and free energy at 200, 300 and 400 °C with each gas at 1 bar, in eV": {"rev-vdW-DF2": [28.85, 3.46, -0.77, -5.03], "r²SCAN+rVV10": [31.45, 6.06, 1.83, -2.43], "optB88-vdW": [26.71, 1.31, -2.92, -7.18], "RPBE": [24.59, -0.8, -5.04, -9.3]}, "agreement": "The functionals disagree on the sign at 300 °C, where they differ by up to 6.87 eV, or 260% of its mean size.", "by_other_methods": {"about": "Enthalpy at 298 K, partly from measurement. The gases and the solid's free atoms are in each method, in Gaussians, with rev-vdW-DF2's vibrations. The atoms condense by their elements' measured enthalpies of sublimation (CRC Handbook, 2000), and a compound forms from its elements in rev-vdW-DF2. It has no spin–orbit coupling, whose lowering of a heavy atom would put deposition further downhill. No rate or simulation uses it. Against the tabulated enthalpies of 12 reductions of gaseous halides and oxides by H₂, the mean absolute error was 0.46 eV (20% of the mean size) in ωB97M-V, 0.55 (23%) in ωB97M(2) and 0.35 (15%) in CCSD(T). So ωB97M-V missed our pass mark (0.5 eV and 15%). On the 26 reactions by which the slabs' methods were checked, the mean absolute error was 0.72 eV (21% of the mean size) in ωB97M-V, 0.85 (25%) in ωB97M(2) and 0.32 (9.4%) in CCSD(T). On the 3 that burn ligands, the mean absolute error was 1.68 eV (2.7% of the mean size) in ωB97M-V, 1.68 (2.7%) in ωB97M(2) and 0.32 (2.1%) in CCSD(T) (on the 1 that gave a value). No scored case had Rh or Ir.", "enthalpy_at_25_°C_eV": {"CCSD(T)": 16.89, "ωB97M-V": 18.52, "ωB97M(2)": 18.45}}}, "doses": [{"dose": "Ir(MeCp)(chd)", "sum": "Ir(MeCp)(chd)(g) → Ir(s) + CCCHCHCC* + 3/2 CCHCC* + 23/4 H2(g)", "steps": [{"step": "Ir(MeCp)(chd)(g) → Ir(MeCp)(chd)*", "rev-vdW-DF2": [-4.62, 0.0, 3.6, 3.6, 3.6], "r²SCAN+rVV10": [-5.21, 0.0, 3.6, 3.6, 3.6], "optB88-vdW": [-4.53, 0.0, 3.6, 3.6, 3.6], "RPBE": [-1.92, 0.0, 3.6, 3.6, 3.6]}, {"step": "Ir(MeCp)(chd)* → Ir(cyclo[CH2CHCHCHCHCH])(MeCp)* + H*", "note": "Its top is the highest of several saddles.", "rev-vdW-DF2": [-1.23, 0.22, 11.9, 12.0, 12.0], "r²SCAN+rVV10": [-1.51, 0.04, 13.0, 13.1, 13.1], "optB88-vdW": [-1.07, 0.42, 9.8, 10.2, 10.5], "RPBE": [-0.51, 0.82, 5.6, 6.7, 7.5], "bonds_at_the_saddle": "C–H 1.34 Å", "log10_prefactor": 13.9}, {"step": "Ir(cyclo[CH2CHCHCHCHCH])(MeCp)* → Ir(MeCp)* + cyclo[CH2CHCHCHCHCH]*", "rev-vdW-DF2": [-0.87, 0.41, 8.2, 9.0, 9.6], "r²SCAN+rVV10": [-0.87, 0.44, 7.9, 8.7, 9.3], "optB88-vdW": [-1.0, 0.37, 8.6, 9.3, 9.8], "RPBE": [-1.75, 0.37, 8.6, 9.3, 9.8], "bonds_at_the_saddle": "Ir–C 3.31 Å", "log10_prefactor": 12.6}, {"step": "Ir(MeCp)* → Ir(cyclo[C(CH2)CHCHCHCH])* + H*", "rev-vdW-DF2": [-0.53, 0.58, 6.7, 7.5, 8.0], "r²SCAN+rVV10": [-0.66, 0.55, 7.0, 7.7, 8.2], "optB88-vdW": [-0.38, 0.75, 4.9, 6.0, 6.8], "RPBE": [0.29, 1.29, -0.9, 1.2, 2.7], "bonds_at_the_saddle": "C–H 1.41 Å", "log10_prefactor": 12.6}, {"step": "Ir(cyclo[C(CH2)CHCHCHCH])* → Ir* + cyclo[C(CH2)CHCHCHCH]*", "rev-vdW-DF2": [0.02, 1.48, -2.6, 0.2, 2.2], "r²SCAN+rVV10": [0.04, 1.49, -2.7, 0.1, 2.1], "optB88-vdW": [-0.03, 1.45, -2.2, 0.5, 2.4], "RPBE": [0.0, 1.56, -3.5, -0.5, 1.5], "bonds_at_the_saddle": "Ir–C 2.76 Å", "log10_prefactor": 13.2}, {"step": "cyclo[CH2CHCHCHCHCH]* → C6H6* + H*", "rev-vdW-DF2": [-0.67, 0.59, 7.9, 8.9, 9.6], "r²SCAN+rVV10": [-0.79, 0.56, 8.3, 9.2, 9.8], "optB88-vdW": [-0.61, 0.67, 7.1, 8.2, 9.0], "RPBE": [-0.57, 0.66, 7.2, 8.3, 9.0], "bonds_at_the_saddle": "C–H 1.33 Å", "log10_prefactor": 14.1}, {"step": "cyclo[C(CH2)CHCHCHCH]* → cyclo[C(CH)CHCHCHCH]* + H*", "rev-vdW-DF2": [0.1, 0.78, 6.2, 7.4, 8.2], "r²SCAN+rVV10": [0.04, 0.77, 6.3, 7.4, 8.3], "optB88-vdW": [0.23, 0.91, 4.8, 6.2, 7.2], "RPBE": [0.24, 0.91, 4.8, 6.2, 7.2], "bonds_at_the_saddle": "C–H 1.53 Å", "log10_prefactor": 14.2}, {"step": "C6H6* → cyclo[CCHCHCHCHCH]* + H*", "rev-vdW-DF2": [0.66, 1.35, -0.1, 2.1, 3.7], "r²SCAN+rVV10": [0.6, 1.35, -0.2, 2.1, 3.7], "optB88-vdW": [0.72, 1.43, -1.0, 1.4, 3.1], "RPBE": [0.72, 1.41, -0.8, 1.6, 3.3], "bonds_at_the_saddle": "C–H 1.55 Å", "log10_prefactor": 14.0}, {"step": "cyclo[C(CH)CHCHCHCH]* → CHCHCHCHCCH*", "rev-vdW-DF2": [-0.37, 0.8, 5.0, 6.4, 7.4], "r²SCAN+rVV10": [-0.49, 0.8, 5.0, 6.5, 7.5], "optB88-vdW": [-0.37, 0.82, 4.7, 6.2, 7.3], "RPBE": [-0.37, 0.81, 4.9, 6.3, 7.4], "bonds_at_the_saddle": "C–C 1.97 Å", "log10_prefactor": 13.5}, {"step": "cyclo[CCHCHCHCHCH]* → cyclo[CCCHCHCHCH]* + H*", "rev-vdW-DF2": [-0.3, 0.37, 10.4, 10.9, 11.3], "r²SCAN+rVV10": [-0.36, 0.36, 10.4, 11.0, 11.3], "optB88-vdW": [-0.32, 0.37, 10.4, 10.9, 11.3], "RPBE": [-0.43, 0.25, 11.6, 12.0, 12.2], "bonds_at_the_saddle": "C–H 1.44 Å", "log10_prefactor": 14.2}, {"step": "cyclo[CCCHCHCHCH]* → CCHCHCHCHC*", "rev-vdW-DF2": [0.3, 1.7, -4.3, -1.2, 0.9], "r²SCAN+rVV10": [0.23, 1.63, -3.5, -0.6, 1.4], "optB88-vdW": [0.55, 1.75, -4.8, -1.7, 0.5], "RPBE": [0.51, 1.83, -5.7, -2.4, -0.1], "bonds_at_the_saddle": "C–C 2.22 Å", "log10_prefactor": 13.7}, {"step": "CHCHCHCHCCH* → CHCHCCHCCH* + H*", "rev-vdW-DF2": [-0.09, 0.67, 7.7, 8.7, 9.4], "r²SCAN+rVV10": [-0.19, 0.64, 8.1, 9.0, 9.7], "optB88-vdW": [-0.01, 0.78, 6.6, 7.8, 8.7], "RPBE": [-0.01, 0.75, 6.9, 8.0, 8.8], "bonds_at_the_saddle": "C–H 1.39 Å", "log10_prefactor": 14.6}, {"step": "CHCHCCHCCH* → CHCHCCHCC* + H*", "rev-vdW-DF2": [0.18, 0.94, 4.5, 6.1, 7.2], "r²SCAN+rVV10": [0.07, 0.92, 4.7, 6.2, 7.3], "optB88-vdW": [0.25, 1.0, 3.9, 5.5, 6.7], "RPBE": [0.23, 0.98, 4.1, 5.7, 6.9], "bonds_at_the_saddle": "C–H 1.48 Å", "log10_prefactor": 14.3}, {"step": "CCHCHCHCHC* → CCHCHCHCC* + H*", "rev-vdW-DF2": [-0.34, 0.49, 8.8, 9.6, 10.1], "r²SCAN+rVV10": [-0.48, 0.42, 9.6, 10.2, 10.6], "optB88-vdW": [-0.32, 0.52, 8.5, 9.3, 9.9], "RPBE": [-0.28, 0.54, 8.2, 9.1, 9.7], "bonds_at_the_saddle": "C–H 1.41 Å", "log10_prefactor": 13.9}, {"step": "CCHCHCHCC* → CCCHCHCC* + H*", "rev-vdW-DF2": [-0.34, 0.49, 8.9, 9.7, 10.2], "r²SCAN+rVV10": [-0.48, 0.42, 9.7, 10.3, 10.7], "optB88-vdW": [-0.32, 0.53, 8.5, 9.3, 9.9], "RPBE": [-0.27, 0.56, 8.2, 9.0, 9.7], "bonds_at_the_saddle": "C–H 1.41 Å", "log10_prefactor": 14.0}, {"step": "CHCHCCHCC* → CCHCC* + C2H2*", "rev-vdW-DF2": [0.06, 1.3, -0.1, 2.2, 3.9], "r²SCAN+rVV10": [0.03, 1.33, -0.4, 2.0, 3.6], "optB88-vdW": [0.06, 1.31, -0.2, 2.1, 3.8], "RPBE": [0.02, 1.31, -0.2, 2.1, 3.8], "bonds_at_the_saddle": "C–C 2.07 Å", "log10_prefactor": 13.6}, {"step": "C2H2* → CHC* + H*", "rev-vdW-DF2": [0.21, 0.94, 4.5, 6.1, 7.2], "r²SCAN+rVV10": [0.11, 0.92, 4.7, 6.2, 7.3], "optB88-vdW": [0.27, 1.0, 3.9, 5.6, 6.8], "RPBE": [0.26, 0.98, 4.1, 5.7, 6.9], "bonds_at_the_saddle": "C–H 1.47 Å", "log10_prefactor": 14.3}, {"step": "2 CHC* → CHCCHC*", "times": "1/2", "rev-vdW-DF2": [0.23, 1.59, -4.1, -1.1, 1.0], "r²SCAN+rVV10": [0.32, 1.7, -5.3, -2.1, 0.1], "optB88-vdW": [0.22, 1.63, -4.5, -1.5, 0.7], "RPBE": [0.25, 1.61, -4.2, -1.2, 0.9], "bonds_at_the_saddle": "C–C 1.84 Å", "log10_prefactor": 12.9}, {"step": "CHCCHC* → CCHCC* + H*", "times": "1/2", "rev-vdW-DF2": [0.35, 1.05, 3.3, 5.0, 6.3], "r²SCAN+rVV10": [0.25, 1.02, 3.5, 5.3, 6.5], "optB88-vdW": [0.39, 1.09, 2.9, 4.7, 6.0], "RPBE": [0.42, 1.11, 2.6, 4.5, 5.8], "bonds_at_the_saddle": "C–H 1.51 Å", "log10_prefactor": 14.2}, {"step": "2 H* → H2*, with no saddle by assumption", "times": "23/4", "note": "Many starts of H2* fell apart as they relaxed on the learned potential PET-MAD, so the simulation lets it split and rejoin with no saddle, beside any path that has one. DFT didn't test that.", "reaction_energy_eV": {"rev-vdW-DF2": 1.24, "r²SCAN+rVV10": 1.51, "optB88-vdW": 1.13, "RPBE": 1.04}}, {"step": "H2* → H2(g)", "times": "23/4", "rev-vdW-DF2": [0.05, 0.05, 11.7, 11.6, 11.6], "r²SCAN+rVV10": [0.07, 0.07, 11.5, 11.5, 11.4], "optB88-vdW": [0.06, 0.06, 11.5, 11.5, 11.5], "RPBE": [-0.03, 0.0, 12.6, 12.3, 12.2], "log10_prefactor": 12.1}, {"step": "Ir* → Ir(s)", "reaction_energy_eV": {"rev-vdW-DF2": -0.85, "r²SCAN+rVV10": -0.91, "optB88-vdW": -0.74, "RPBE": -0.7}}]}, {"dose": "HCOOH", "sum": "CCCHCHCC* + 12 HCOOH(g) + 3/2 CCHCC* → 24 CO(g) + 55/4 H2(g)", "steps": [{"step": "CCCHCHCC* → CCHCHCC* + C*", "rev-vdW-DF2": [0.0, 1.39, -1.4, 1.2, 2.9], "r²SCAN+rVV10": [-0.08, 1.42, -1.7, 0.9, 2.8], "optB88-vdW": [0.0, 1.33, -0.7, 1.7, 3.4], "RPBE": [-0.02, 1.39, -1.4, 1.1, 2.9], "bonds_at_the_saddle": "C–C 2.22 Å", "log10_prefactor": 13.4}, {"step": "CCHCHCC* → CCHCHC* + C*", "rev-vdW-DF2": [-0.43, 1.38, -0.4, 2.0, 3.8], "r²SCAN+rVV10": [-0.5, 1.5, -1.7, 1.0, 2.9], "optB88-vdW": [-0.3, 1.49, -1.6, 1.1, 3.0], "RPBE": [-0.45, 1.35, -0.1, 2.3, 4.0], "bonds_at_the_saddle": "C–C 1.87 Å", "log10_prefactor": 14.2}, {"step": "CCHCHC* → 2 CHC*", "rev-vdW-DF2": [-0.29, 1.3, 0.1, 2.4, 4.0], "r²SCAN+rVV10": [-0.35, 1.35, -0.5, 1.9, 3.6], "optB88-vdW": [-0.3, 1.29, 0.2, 2.5, 4.1], "RPBE": [-0.27, 1.37, -0.6, 1.8, 3.5], "bonds_at_the_saddle": "C–C 2.00 Å", "log10_prefactor": 13.9}, {"step": "HCOOH(g) → HCOOH*", "times": "12", "rev-vdW-DF2": [-0.85, 0.0, 5.1, 5.0, 5.0], "r²SCAN+rVV10": [-1.06, 0.0, 5.1, 5.0, 5.0], "optB88-vdW": [-0.87, 0.0, 5.1, 5.0, 5.0], "RPBE": [-0.2, 0.0, 3.3, 3.1, 3.0]}, {"step": "HCOOH* → HCOO* + H*", "times": "12", "rev-vdW-DF2": [-0.8, 0.33, 10.6, 11.0, 11.3], "r²SCAN+rVV10": [-0.95, 0.35, 10.3, 10.7, 11.1], "optB88-vdW": [-0.8, 0.3, 10.9, 11.2, 11.5], "RPBE": [-0.62, 0.32, 10.7, 11.0, 11.3], "bonds_at_the_saddle": "O–H 1.85 Å", "log10_prefactor": 13.9}, {"step": "HCOO* → HCO* + O*", "times": "12", "rev-vdW-DF2": [0.08, 0.71, 5.3, 6.5, 7.3], "r²SCAN+rVV10": [0.02, 0.73, 5.0, 6.3, 7.2], "optB88-vdW": [0.15, 0.75, 4.8, 6.1, 7.0], "RPBE": [0.38, 0.95, 2.7, 4.3, 5.5], "bonds_at_the_saddle": "O–C 1.85 Å", "log10_prefactor": 12.7}, {"step": "HCO* → CO* + H*", "times": "12", "rev-vdW-DF2": [-0.87, 0.71, 7.1, 8.4, 9.3], "r²SCAN+rVV10": [-0.95, 0.84, 5.7, 7.2, 8.3], "optB88-vdW": [-0.91, 0.65, 7.7, 8.9, 9.7], "RPBE": [-1.19, 0.41, 10.3, 11.0, 11.5], "bonds_at_the_saddle": "C–H 1.17 Å", "log10_prefactor": 14.6}, {"step": "CHC* → CH* + C*", "times": "7/2", "rev-vdW-DF2": [-0.58, 1.35, -0.8, 1.6, 3.3], "r²SCAN+rVV10": [-0.71, 1.35, -0.9, 1.6, 3.3], "optB88-vdW": [-0.47, 1.4, -1.4, 1.1, 2.9], "RPBE": [-0.56, 1.35, -0.8, 1.6, 3.3], "bonds_at_the_saddle": "C–C 1.95 Å", "log10_prefactor": 13.5}, {"step": "CO* → CO(g)", "times": "24", "rev-vdW-DF2": [2.24, 2.24, -7.5, -3.5, -0.7], "r²SCAN+rVV10": [2.48, 2.48, -10.0, -5.6, -2.5], "optB88-vdW": [2.2, 2.2, -7.1, -3.2, -0.4], "RPBE": [1.87, 1.87, -3.6, -0.3, 2.0], "log10_prefactor": 16.2}, {"step": "CH* → C* + H*", "times": "5", "rev-vdW-DF2": [0.09, 1.03, 3.5, 5.2, 6.5], "r²SCAN+rVV10": [0.01, 1.06, 3.3, 5.0, 6.3], "optB88-vdW": [0.13, 1.09, 2.9, 4.8, 6.1], "RPBE": [0.14, 1.08, 3.0, 4.8, 6.1], "bonds_at_the_saddle": "C–H 1.46 Å", "log10_prefactor": 14.3}, {"step": "C* + O* → CO*", "times": "12", "rev-vdW-DF2": [-0.7, 1.42, -2.4, 0.2, 2.1], "r²SCAN+rVV10": [-0.64, 1.54, -3.7, -0.9, 1.2], "optB88-vdW": [-0.81, 1.34, -1.6, 0.9, 2.7], "RPBE": [-1.04, 1.44, -2.6, 0.1, 2.0], "bonds_at_the_saddle": "C–O 2.00 Å", "log10_prefactor": 12.7}, {"step": "2 H* → H2*, with no saddle by assumption", "times": "55/4", "values": "as above"}, {"step": "H2* → H2(g)", "times": "55/4", "values": "as above"}, {"step": "CHC* + H* → C2H2*", "times": "3/2", "rev-vdW-DF2": [-0.21, 0.73, 5.1, 6.5, 7.4], "r²SCAN+rVV10": [-0.11, 0.81, 4.2, 5.8, 6.8], "optB88-vdW": [-0.27, 0.73, 5.1, 6.5, 7.4], "RPBE": [-0.26, 0.72, 5.2, 6.6, 7.5], "bonds_at_the_saddle": "C–H 1.47 Å", "log10_prefactor": 12.9}, {"step": "CCHCC* + C2H2* → CHCHCCHCC*", "times": "3/2", "rev-vdW-DF2": [-0.06, 1.24, -0.1, 2.1, 3.8], "r²SCAN+rVV10": [-0.03, 1.29, -0.7, 1.6, 3.3], "optB88-vdW": [-0.06, 1.25, -0.3, 2.0, 3.7], "RPBE": [-0.02, 1.28, -0.6, 1.8, 3.4], "bonds_at_the_saddle": "C–C 2.07 Å", "log10_prefactor": 13.0}, {"step": "CHCHCCHCC* + H* → CHCHCCHCCH*", "times": "3/2", "rev-vdW-DF2": [-0.18, 0.76, 4.9, 6.3, 7.3], "r²SCAN+rVV10": [-0.07, 0.85, 3.9, 5.5, 6.6], "optB88-vdW": [-0.25, 0.75, 5.0, 6.4, 7.4], "RPBE": [-0.23, 0.75, 5.0, 6.4, 7.4], "bonds_at_the_saddle": "C–H 1.48 Å", "log10_prefactor": 13.0}, {"step": "CHCHCCHCCH* → CHCCHCCH* + CH*", "times": "3/2", "rev-vdW-DF2": [-0.13, 1.1, 1.7, 3.7, 5.1], "r²SCAN+rVV10": [-0.26, 1.04, 2.3, 4.2, 5.5], "optB88-vdW": [-0.06, 1.11, 1.5, 3.6, 5.0], "RPBE": [-0.18, 1.08, 1.9, 3.9, 5.3], "bonds_at_the_saddle": "C–C 2.05 Å", "log10_prefactor": 13.4}, {"step": "CHCCHCCH* → CHCCHCC* + H*", "times": "3/2", "rev-vdW-DF2": [0.27, 0.98, 4.1, 5.7, 6.9], "r²SCAN+rVV10": [0.17, 0.96, 4.3, 5.9, 7.0], "optB88-vdW": [0.32, 1.03, 3.5, 5.2, 6.5], "RPBE": [0.32, 1.03, 3.6, 5.3, 6.5], "bonds_at_the_saddle": "C–H 1.51 Å", "log10_prefactor": 14.3}, {"step": "CHCCHCC* → CHCCHC* + C*", "times": "3/2", "rev-vdW-DF2": [-0.63, 1.21, 1.0, 3.2, 4.7], "r²SCAN+rVV10": [-0.66, 1.31, -0.1, 2.3, 3.9], "optB88-vdW": [-0.55, 1.3, 0.1, 2.4, 4.0], "RPBE": [-0.61, 1.25, 0.6, 2.8, 4.4], "bonds_at_the_saddle": "C–C 1.80 Å", "log10_prefactor": 13.8}, {"step": "CHCCHC* → 2 CHC*", "times": "3/2", "rev-vdW-DF2": [-0.23, 1.36, -0.3, 2.1, 3.9], "r²SCAN+rVV10": [-0.32, 1.38, -0.5, 1.9, 3.7], "optB88-vdW": [-0.22, 1.4, -0.8, 1.7, 3.5], "RPBE": [-0.25, 1.36, -0.3, 2.1, 3.9], "bonds_at_the_saddle": "C–C 1.84 Å", "log10_prefactor": 14.1}]}]}, "competing_reactions": {"fastest_steps_of_each_reactant_and_ligand": {"Ir(MeCp)(chd)*": [{"step": "Ir(MeCp)(chd)* → Ir(cyclo[CH2CHCHCHCHCH])(MeCp)* + H*", "values": "as above"}, {"step": "Ir(MeCp)(chd)* → Ir(chd)* + (MeCp)*", "rev-vdW-DF2": [-1.13, 0.67, 6.4, 7.7, 8.5], "r²SCAN+rVV10": [-1.21, 0.65, 6.6, 7.8, 8.7], "optB88-vdW": [-1.16, 0.59, 7.3, 8.4, 9.2], "RPBE": [-1.43, 0.43, 8.9, 9.7, 10.3], "bonds_at_the_saddle": "Ir–C 3.27 Å", "log10_prefactor": 13.5}, {"step": "Ir(MeCp)(chd)* → Ir(cyclo[C(CH2)CHCHCHCH])(chd)* + H*", "rev-vdW-DF2": [-1.39, 0.78, 5.8, 7.0, 7.9], "r²SCAN+rVV10": [-1.63, 0.74, 6.2, 7.4, 8.2], "optB88-vdW": [-1.29, 0.86, 5.0, 6.3, 7.3], "RPBE": [-0.93, 0.91, 4.4, 5.9, 6.9], "bonds_at_the_saddle": "C–H 1.37 Å", "log10_prefactor": 13.9}, {"step": "Ir(MeCp)(chd)* → Ir(MeCp)(chd)(g)", "rev-vdW-DF2": [4.62, 4.62, -29.2, -20.7, -14.7], "r²SCAN+rVV10": [5.21, 5.21, -35.6, -26.0, -19.2], "optB88-vdW": [4.53, 4.53, -28.2, -19.9, -14.1], "RPBE": [1.92, 1.92, -0.5, 3.0, 5.4], "log10_prefactor": 19.9}], "HCOOH*": [{"step": "HCOOH* → HCOO* + H*", "values": "as above"}, {"step": "HCOOH* → HCO* + OH*", "rev-vdW-DF2": [-0.74, 0.23, 9.6, 9.9, 10.2], "r²SCAN+rVV10": [-0.94, 0.19, 9.9, 10.2, 10.5], "optB88-vdW": [-0.69, 0.23, 9.6, 9.9, 10.2], "RPBE": [-0.32, 0.49, 6.7, 7.6, 8.2], "bonds_at_the_saddle": "C–O 1.87 Å", "log10_prefactor": 11.9}, {"step": "HCOOH* → COOH* + H*", "rev-vdW-DF2": [-0.95, 0.38, 8.9, 9.5, 10.0], "r²SCAN+rVV10": [-1.14, 0.36, 9.1, 9.7, 10.1], "optB88-vdW": [-0.88, 0.44, 8.4, 9.0, 9.5], "RPBE": [-0.8, 0.53, 7.3, 8.2, 8.8], "bonds_at_the_saddle": "C–H 1.18 Å", "log10_prefactor": 12.9}, {"step": "HCOOH* → HCOOH(g)", "rev-vdW-DF2": [0.85, 0.85, 7.8, 9.3, 10.3], "r²SCAN+rVV10": [1.06, 1.06, 5.6, 7.4, 8.7], "optB88-vdW": [0.87, 0.87, 7.6, 9.1, 10.1], "RPBE": [0.2, 0.2, 13.0, 13.1, 13.1], "log10_prefactor": 16.7}], "(MeCp)*": [{"step": "(MeCp)* → cyclo[C(CH2)CHCHCHCH]* + H*", "rev-vdW-DF2": [-0.45, 0.55, 7.6, 8.5, 9.1], "r²SCAN+rVV10": [-0.57, 0.52, 8.0, 8.8, 9.3], "optB88-vdW": [-0.39, 0.62, 6.8, 7.8, 8.5], "RPBE": [-0.3, 0.67, 6.3, 7.4, 8.2], "bonds_at_the_saddle": "C–H 1.31 Å", "log10_prefactor": 13.3}], "chd*": [{"step": "chd* → cyclo[CH2CHCHCHCHCH]* + H*", "rev-vdW-DF2": [-0.93, 0.12, 12.5, 12.6, 12.6], "r²SCAN+rVV10": [-1.1, 0.04, 13.0, 13.1, 13.1], "optB88-vdW": [-0.86, 0.19, 11.8, 12.0, 12.1], "RPBE": [-0.76, 0.24, 11.3, 11.6, 11.8], "bonds_at_the_saddle": "C–H 1.39 Å", "log10_prefactor": 13.7}, {"step": "chd* → chd(g)", "rev-vdW-DF2": [2.98, 2.98, -13.1, -7.6, -3.8], "r²SCAN+rVV10": [3.4, 3.4, -17.4, -11.2, -6.8], "optB88-vdW": [2.84, 2.84, -11.6, -6.3, -2.7], "RPBE": [1.36, 1.36, 4.2, 6.7, 8.4], "log10_prefactor": 18.7}]}, "the_precursor_alone": {"about": "One dose and purge of the precursor on the clean face at 400 °C, in rev-vdW-DF2's simulation.", "gases_given_off_less_taken_up_per_nm2": {"H2(g)": 11, "Ir(MeCp)(chd)(g)": -2.8, "C6H6(g)": 2.7, "cyclo[C(CH2)CHCHCHCH](g)": 0.07}, "left_on_each_nm2": {"CCHCC*": 3.9, "CCCHCHCC*": 0.22}, "one_of_its_routes": "Ir(MeCp)(chd)(g) → Ir(s) + C6H6(g) + 3/2 CCHCC* + 15/4 H2(g)", "steps": [{"step": "Ir(MeCp)(chd)(g) → Ir(MeCp)(chd)*", "values": "as above"}, {"step": "Ir(MeCp)(chd)* → Ir(cyclo[CH2CHCHCHCHCH])(MeCp)* + H*", "values": "as above"}, {"step": "Ir(cyclo[CH2CHCHCHCHCH])(MeCp)* → Ir(MeCp)* + cyclo[CH2CHCHCHCHCH]*", "values": "as above"}, {"step": "Ir(MeCp)* → Ir(cyclo[C(CH2)CHCHCHCH])* + H*", "values": "as above"}, {"step": "Ir(cyclo[C(CH2)CHCHCHCH])* → Ir* + cyclo[C(CH2)CHCHCHCH]*", "values": "as above"}, {"step": "cyclo[CH2CHCHCHCHCH]* → C6H6* + H*", "values": "as above"}, {"step": "cyclo[C(CH2)CHCHCHCH]* → cyclo[C(CH)CHCHCHCH]* + H*", "values": "as above"}, {"step": "C6H6* → C6H6(g)", "rev-vdW-DF2": [3.11, 3.11, -15.5, -9.8, -5.8], "r²SCAN+rVV10": [3.58, 3.58, -20.5, -13.9, -9.3], "optB88-vdW": [2.9, 2.9, -13.3, -8.0, -4.3], "RPBE": [1.42, 1.42, 2.5, 5.0, 6.8], "log10_prefactor": 17.5}, {"step": "cyclo[C(CH)CHCHCHCH]* → CHCHCHCHCCH*", "values": "as above"}, {"step": "CHCHCHCHCCH* → CHCHCCHCCH* + H*", "values": "as above"}, {"step": "CHCHCCHCCH* → CHCHCCHCC* + H*", "values": "as above"}, {"step": "CHCHCCHCC* → CCHCC* + C2H2*", "values": "as above"}, {"step": "C2H2* → CHC* + H*", "values": "as above"}, {"step": "CHC* → C2* + H*", "times": "1/2", "rev-vdW-DF2": [0.73, 1.34, 0.0, 2.3, 3.9], "r²SCAN+rVV10": [0.7, 1.37, -0.4, 2.0, 3.7], "optB88-vdW": [0.73, 1.35, -0.1, 2.2, 3.9], "RPBE": [0.8, 1.4, -0.7, 1.7, 3.4], "bonds_at_the_saddle": "C–H 1.58 Å", "log10_prefactor": 14.1}, {"step": "CHC* + C2* → CCHCC*", "times": "1/2", "rev-vdW-DF2": [-0.15, 1.32, -1.1, 1.3, 3.0], "r²SCAN+rVV10": [-0.13, 1.36, -1.7, 0.9, 2.7], "optB88-vdW": [-0.12, 1.32, -1.2, 1.3, 3.0], "RPBE": [-0.13, 1.35, -1.6, 1.0, 2.8], "bonds_at_the_saddle": "C–C 2.11 Å", "log10_prefactor": 12.9}, {"step": "2 H* → H2*, with no saddle by assumption", "times": "15/4", "values": "as above"}, {"step": "H2* → H2(g)", "times": "15/4", "values": "as above"}, {"step": "Ir* → Ir(s)", "values": "as above"}]}, "by_thermodynamics": {"about": "Each reactant's most favourable overall reaction by itself or with the film, whatever its rate, among the calculated solids and this network's gases, by rev-vdW-DF2's free energy at 300 °C.", "Ir(MeCp)(chd)": {"reaction": "Ir(MeCp)(chd)(g) → Ir(s) + 33/4 C(s) + 15/4 CH4(g)", "electronic energy, and free energy at 200, 300 and 400 °C with each gas at 1 bar, in eV": {"rev-vdW-DF2": [-5.45, -7.22, -7.55, -7.87], "r²SCAN+rVV10": [-5.63, -7.41, -7.73, -8.05], "optB88-vdW": [-5.64, -7.41, -7.74, -8.06], "RPBE": [-4.45, -6.23, -6.56, -6.87]}, "agreement": "The functionals agree on the sign at 300 °C, where they differ by up to 1.18 eV, or 16% of its mean size."}, "HCOOH": {"reaction": "HCOOH(g) → 3/4 CO2(g) + 1/4 CH4(g) + 1/2 H2O(g)", "electronic energy, and free energy at 200, 300 and 400 °C with each gas at 1 bar, in eV": {"rev-vdW-DF2": [-0.48, -0.78, -0.84, -0.9], "r²SCAN+rVV10": [-0.51, -0.81, -0.87, -0.93], "optB88-vdW": [-0.5, -0.8, -0.86, -0.92], "RPBE": [-0.62, -0.92, -0.98, -1.04]}, "agreement": "The functionals agree on the sign at 300 °C, where they differ by up to 0.14 eV, or 16% of its mean size."}}, "decomposition_in_the_gas": {"method": "Single points in Gaussian bases in our DFT code, on PBE0-D3(BJ) structures, for the single steps that a search with the learned potential OrbMol-v2 found likeliest. Saddles have transition-state theory's rates, and bonds that break without one a ceiling, from rejoining at every collision. The rates are for 10 Pa of the vapour in 100 Pa of N2, and are forward ones alone, so less is lost where the products rejoin. Surfaces, chains and routes of several steps aren't counted, and can be far faster. Against 5 measured rates of silanes' and aluminium alkyls' eliminations at high pressure, the rates were off by a mean factor of 18.1 in ωB97M-V, 19.8 in PBE0-D3(BJ) and 86.0 in r²SCAN-D4. As free-energy barriers, in ωB97M-V, 8 differences between them of over 0.2 eV (0.68 on average) were 29% off, and 100% had the right sign. So ωB97M-V missed our pass mark (tenfold, with differences under 50% off and 85% right in sign). No transition metal's rate was checked, nor the slowing at low pressure. These rates aren't in the simulation.", "Ir(MeCp)(chd)": {"fastest_at_400_°C": "Ir(MeCp)(chd) → IrH(chd) + cyclo[C(CH2)CHCHCHCH]", "doubts": ["A cyclic diene can pass its hydrogens to the metal and on to another ligand, or lose them as H2, in several steps, which the total lacks."], "log10 of a ceiling on the calculated channels' forward rate per second at 200, 300 and 400 °C": {"ωB97M-V": [-22.2, -14.9, -9.7], "PBE0-D3(BJ)": [-22.1, -14.8, -9.7], "r²SCAN-D4": [-19.7, -12.8, -7.9], "ωB97M(2)": [-24.3, -16.7, -11.3], "CCSD(T)": [-21.0, -13.8, -8.8]}}, "HCOOH": {"fastest_at_400_°C": "HCOOH → H2O + CO", "log10 of the calculated channels' forward rate per second at 200, 300 and 400 °C": {"ωB97M-V": [-18.4, -13.1, -9.4], "PBE0-D3(BJ)": [-18.0, -12.8, -9.1], "r²SCAN-D4": [-16.7, -11.7, -8.2], "ωB97M(2)": [-18.3, -13.0, -9.3], "CCSD(T)": [-18.4, -13.1, -9.3]}}}}, "simulated_growth": {"about": "Simulated every 25 °C. Growth is the metal's atoms a nm² in the last cycle, and counts from 0.15. It's unlimited, as in chemical vapour deposition, if it's over 30 or if a dose of the precursor by itself still deposits over a quarter as much after 200 to 1,900 s of it, on the shared steps, which lack any traps or routes that this cycle's add. That deposit may then still be changing, by tenfold or more. What one reactant deposits otherwise is named at about that share, and etching is a net loss of the metal. Such rates assume an endless supply of gas. Self-limited growth needn't be saturated, since the cycle may clear the residues that stop a reactant by itself. A window is where growth is self-limited, the metal's share of the deposit is within 9 at.% of the film's, the precursor doesn't go on depositing with its residues, and no foreign solid is named. One is named only if it's favoured at the end of every dose (in unlimited growth, of the precursor's), among the elements and the incomplete set of compounds, nearly all binary, that were calculated. The face also has to hold over one atom a nm² of each of its foreign elements, even if only in whole ligands, so a solid may be favoured within a window too. Of several, the one that gains most for each of its atoms is named, though another may be more stable. Where the cycles swing, and no solid passes that test in all of them, one that passes it in over half of them is named. Wherever growth passed those tests as self-limited, up to five cycles were also run with the precursor's dose 100 times as long, and likewise with that of any co-reactant with Al or Zn. The precursor's part of a deposit is its metal, and that co-reactant's is all the rest. Unless that part was then under 4.5 atoms a nm², or under 7.5 times the usual growth, whole runs followed with the dose 10 and 100 times as long, and one that swings gives its mean. A rise from one length to the next is steep if each usual dose's length adds over 0.15 atoms a nm², and over a quarter of the usual growth. Growth doesn't count as self-limited where that part passes 45 atoms a nm² (80 for the precursor on a metal, with a co-reactant of Si or B, or with one of Al or Zn where the precursor alone deposits under 0.15) with or after a steep rise, even if it then levels off. Where the hundredfold dose gave under 45, but over 13.5 and over 22.5 times the usual growth, a dose 1,000 times as long was run too, which counts only if its own rise is steep. All those runs start from the clean face, which a longer dose can poison sooner, so a rise can be missed. The amounts are given up to 400 °C, and not for the further runs. All four functionals put every checked deposition from a halide, a carbonyl or RuO4 too far uphill, by about half of its enthalpy's mean size, so a lack of growth, or etching, may be false even where they agree.", "doubt": "As the precursor lands, a ligand already lets go of much of its hold on the metal, so its binding includes that, and its first barriers aren't those of the whole molecule. Whether a search finds such a form is partly chance, and can make similar precursors' binding differ by over 2 eV. The precursor's carbon has no sink in the model's main runs, so any that stays shuts the face, and limits the growth by assumption. A lack of deposition by the precursor alone, or a window's upper end, is therefore no sign that it's stable. In the other limit, if its carbon can also become graphite with no barrier, which may be too easy, the precursor alone first goes on depositing at 325 °C in rev-vdW-DF2. Only bare C atoms and chains become graphite, so any other fragments can jam the face, and delay that by over 100 K. At 175 and 350 °C in optB88-vdW the cycles don't settle, but swing, and their mean is given. Such swings need the model's uniform layer, and may not be real.", "rev-vdW-DF2": {"outcomes": {"50 to 350 °C": "no growth of Ir, with solid C favoured", "375 to 500 °C": "self-limited growth, with solid C favoured", "525 to 650 °C": "self-limited growth"}, "°C": [100, 150, 200, 250, 300, 350, 400], "Ir in a cycle": [0, 0, 0, 0, 0, 0.0088, 2.0], "Ir from the precursor alone, with no sink for its carbon": [0, 0, 0.018, 0, 0, 0, 0], "Ir from the precursor alone, if its residues can form solids, and its carbon graphite, with no barrier": [0, 0, 0.028, 0, 0.027, 4.4, 5.9], "C left in broken ligands by its first dose": [4.0, 4.1, 7.0, 14, 17, 17, 17], "at_350_°C_where_the_cycles_give_no_growth": {"left_on_each_nm2": {"CCHCC*": 4.1, "CCHCHC*": 0.15}, "most_limiting_step": "cyclo[C(CH2)CHCHCHCH]* → cyclo[C(CH2)CHCHCHCH](g), in the dose and purge of Ir(MeCp)(chd). Its barrier on the bare face is 4.34 eV. Made ten times faster both ways, it raises the growth a few cycles later from 0.0088 to 0.028, the most of 32 tried that pile up no residue. Over the last 20 of 200 more cycles the mean growth is 0.028 with that haste, and 0.0088 without."}}, "r²SCAN+rVV10": {"outcomes": {"50 to 400 °C": "no growth of Ir, with solid C favoured", "425 to 600 °C": "self-limited growth, with solid C favoured", "625 to 650 °C": "self-limited growth"}, "°C": [100, 150, 200, 250, 300, 350, 400], "Ir in a cycle": [0, 0, 0, 0, 0, 0, 0.015], "Ir from the precursor alone, with no sink for its carbon": [0, 0, 0.017, 0, 0, 0, 0], "Ir from the precursor alone, if its residues can form solids, and its carbon graphite, with no barrier": [0, 0, 0.021, 0, 0, 4.1, 4.6], "still_changing_in_the_last_cycle": "200 °C", "C left in broken ligands by its first dose": [7.3, 5.0, 4.5, 9.2, 17, 17, 17], "at_400_°C_where_the_cycles_give_no_growth": {"left_on_each_nm2": {"CCHCC*": 3.7, "CCHCHC*": 0.29, "CCCHCHCC*": 0.14}, "most_limiting_step": "HCOOH* → COOH* + H*, in the dose and purge of HCOOH. Its barrier on the bare face is 0.36 eV. Made ten times faster both ways, it raises the growth a few cycles later from 0.015 to 2.5, the most of 42 tried that pile up no residue. Over the last 20 of 200 more cycles the mean growth is 2.5 with that haste, and 0.015 without."}}, "optB88-vdW": {"outcomes": {"50 to 300 °C": "no growth of Ir, with solid C favoured", "325 to 500 °C": "self-limited growth, with solid C favoured", "525 to 625 °C": "self-limited growth", "650 °C": "growth; the deposit rises steeply with a longer dose of Ir(MeCp)(chd), to several layers"}, "°C": [100, 150, 200, 250, 300, 350, 400], "Ir in a cycle": [0, 0.025, 0, 0.011, 0.079, 0.7, 4.5], "Ir from the precursor alone, with no sink for its carbon": [0, 0, 0.018, 0, 0, 0, 0], "Ir from the precursor alone, if its residues can form solids, and its carbon graphite, with no barrier": [0, 0, 0.026, 0.028, 7.0, 6.9, 12], "still_changing_in_the_last_cycle": "200 °C", "earlier_cycles_that_did_grow_where_the_last_doesn't,_if_ten_or_more": {"200 °C": 37}, "where_the_layer_swings_from_cycle_to_cycle_so_that_the_last_ones'_mean_is_given": "175 and 350 °C", "C left in broken ligands by its first dose": [0.49, 1.3, 2.1, 15, 17, 17, 17], "at_300_°C_where_the_cycles_give_no_growth": {"left_on_each_nm2": {"CCHCC*": 3.6, "CCCHCHCC*": 0.3, "CCHCHC*": 0.23}, "most_limiting_step": "cyclo[C(CH2)CHCHCHCH]* → cyclo[C(CH2)CHCHCHCH](g), in the dose and purge of Ir(MeCp)(chd). Its barrier on the bare face is 4.14 eV. Made ten times faster both ways, it raises the growth a few cycles later from 0.079 to 0.32, the most of 19 tried that pile up no residue. Over the last 20 of 200 more cycles the mean growth is 0.32 with that haste, and 0.079 without."}}, "RPBE": {"outcomes": {"50 to 250 °C": "no growth of Ir, with solid C favoured", "275 °C": "self-limited growth, with solid C favoured", "300 °C": "self-limited growth", "325 to 400 °C": "no growth of Ir, with solid C favoured", "425 °C": "no growth of Ir", "450 to 475 °C": "no growth of Ir, with solid C favoured", "500 to 650 °C": "self-limited growth"}, "°C": [100, 150, 200, 250, 300, 350, 400], "Ir in a cycle": [0, 0, 0.011, 0.059, 0.71, 0, 0], "Ir from the precursor alone, with no sink for its carbon": [0, 0, 0.014, 0.011, 0, 0, 0], "Ir from the precursor alone, if its residues can form solids, and its carbon graphite, with no barrier": [0, 0, 0.021, 0.091, 2.8, 10, 84], "where_the_layer_swings_from_cycle_to_cycle_so_that_the_last_ones'_mean_is_given": "450 to 475 °C", "C left in broken ligands by its first dose": [8.3, 8.3, 8.2, 7.9, 9.0, 9.5, 8.4], "at_250_°C_where_the_cycles_give_no_growth": {"left_on_each_nm2": {"C*": 5.9, "CCHCC*": 0.24}, "most_limiting_step": "CH* + O* → HCO*, in the dose and purge of HCOOH. Its barrier on the bare face is 0.93 eV. Made ten times faster both ways, it raises the growth a few cycles later from 0.059 to 0.32, the most of 32 tried that pile up no residue. Over the last 20 of 200 more cycles the mean growth is 0.31 with that haste, and 0.059 without."}}, "rev-vdW-DF2, if every adsorbate crowds every other": {"50 to 525 °C": "no growth of Ir, with solid C favoured", "550 to 650 °C": "self-limited growth, with solid C favoured"}}, "one_simulated_cycle": {"about": "Cycle 3 of rev-vdW-DF2's simulation at 400 °C, on each nm². Only the largest amounts are given.", "doses": [{"dose": "Ir(MeCp)(chd)", "gases_given_off_less_taken_up": {"H2(g)": 7.3, "Ir(MeCp)(chd)(g)": -2.0, "C6H6(g)": 2.0, "CO(g)": 0.53, "cyclo[C(CH2)CHCHCHCH](g)": 0.074}, "left_after_its_purge": {"CCHCC*": 2.4, "C*": 1.5, "CCCHCHCC*": 0.58}}, {"dose": "HCOOH", "gases_given_off_less_taken_up": {"HCOOH(g)": -110000, "H2(g)": 96000, "CO2(g)": 96000, "CO(g)": 10000, "H2O(g)": 10000}, "left_after_its_purge": {"C*": 2.6, "CO*": 0.53}}]}, "simulated_window_up_to_400_°C": {"rev-vdW-DF2": "none", "r²SCAN+rVV10": "none", "optB88-vdW": "none", "RPBE": "300 °C", "agreement": "The functionals disagree on whether there is one.", "rev-vdW-DF2, if every adsorbate crowds every other": "none", "rev-vdW-DF2, if the steps whose tops weren't found have no barrier": "none", "what the precursor's own deposition leaves of each window if its carbon can also become graphite with no barrier": {"RPBE": "none"}, "self-limited growth, without the window's other conditions": {"rev-vdW-DF2": "375 to 400 °C", "r²SCAN+rVV10": "none", "optB88-vdW": "325 to 400 °C", "RPBE": "275 to 300 °C"}}}